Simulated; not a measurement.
{"formula": "La5Co2Ge", "space_group": "I4/mcm", "property": "magnetic moments under pressure", "method": {"name": "r²SCAN, from cells of slightly less and more volume with the shape and atoms relaxed, at 0 K", "program": "dft", "known_error": "In our tests of r²SCAN on three strongly magnetic metals, the net moment's fall with pressure was within 12% of the measured one in two of them, but three times too small in YFe₂, and in 29 crystals whose d ln m/d ln V was 1 or more, another meta-GGA found no magnetic order in half, and typically differed by a factor of two in the rest."}, "notes": ["The remaining notes are on the crystal's structure and ground state.", "r²SCAN puts the magnetic metals Cr, Fe and Co too low in energy beside many of their compounds, so one that has been made can seem unstable, most of all where that element is among its competing phases.", "r²SCAN can give a metal moments that are too large, or that the real one lacks, and can choose the wrong order."], "values": {"log_moment_slope_with_log_volume": 2.7, "hydrostatic_bulk_modulus_GPa": 46.0}, "structure": {"cell": {"a": 7.966, "c": 13.36}, "sites": [["La", "4c", 0, 0, 0], ["La", "16l", 0.1625, 0.6625, 0.1387], ["Co", "8h", 0.3658, 0.8658, 0], ["Ge", "4a", 0, 0, 0.25]], "relaxed_in": "r²SCAN", "starting_structure": "a calculated one from the Alexandria database"}, "ground_state": {"method": "r²SCAN", "program": "dft", "energy_above_hull_meV_per_atom": 81, "magnetic_order": "antiferromagnetic"}, "notes_on_the_results": {"notes": ["With 2% less and more volume (steps of 0.02 in ln V), and the shape and atoms relaxed, in the same magnetic order, the pressure changes by +0.95 and −0.89 GPa, which is a bulk modulus of 46.0 GPa. Each 1% of volume changes a by 0.32% and c by 0.36%.", "The integral of the spin density's size, which is 0.57 μB per atom, changes by −5.51% when squeezed and by +5.29% when stretched, so d ln m/d ln V is 2.70."]}, "run_times": {"this_property": ["r²SCAN relaxation in a fixed cell, 7 runs (32 atoms, 128 k-points, spin-polarised): from 87 s to 4.2 min (both of those: 3 steps) on 16 vCPUs, summing to 16 min."]}}